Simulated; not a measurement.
{"formula": "Cs2BaP4O12", "space_group": "I-4", "property": "refractive index and optical absorption", "method": {"name": "r²SCAN by independent particles, moved to HSE06's gap, without excitons, local fields, phonons or spin–orbit coupling", "program": "dft", "known_error": "In our tests on 54 crystals with direct gaps over 1.2 eV, it missed the refractive index measured below the gap by 3% on average, while Abbe numbers were about a quarter too high, and absorption near the edge was often only half the measured."}, "notes": ["The onsets share the error of HSE06's gap. In our tests on 19 crystals other than halides to which it gave over 6 eV, HSE06 missed the measured gap, mostly an edge of absorption, by 0.65 eV on average, and was usually too narrow.", "The remaining notes are on the crystal's structure and ground state.", "The gap in r²SCAN is typically 20 to 30% too narrow, by our tests."], "structure": {"cell": {"a": 7.94, "c": 10.88}, "sites": [["Cs", "4e", 0, 0, 0.175], ["Ba", "2c", 0, 0.5, 0.25], ["P", "8g", 0.157, 0.2038, 0.5247], ["O", "8g", 0.0401, 0.8149, 0.5616], ["O", "8g", 0.1462, 0.6833, 0.0544], ["O", "8g", 0.1849, 0.7493, 0.3576]], "relaxed_in": "r²SCAN", "starting_structure": "a guess, made by putting other elements into a known structure and scaling its cell"}, "values": {"refractive_index_at_long_wavelengths": 1.55, "electronic_permittivity": 2.41, "refractive_index_at_589_nm": 1.56, "refractive_index_at_589_nm_by_polarisation": {"across c": 1.56, "along c": 1.58}, "birefringence_at_long_wavelengths": 0.017, "birefringence_at_589_nm": 0.018, "abbe_number": 76, "onset_of_direct_absorption_at_1_per_μm_eV": 8.22, "onset_above_band_gap_eV": 0.81, "onset_of_direct_absorption_at_10_per_μm_eV": 8.6, "direct_absorption_at_589_nm_per_μm": 0, "efficiency_of_an_ideal_solar_cell_0.5_μm_thick_by_direct_absorption_percent": 0.0}, "ground_state": {"method": "r²SCAN", "program": "dft", "energy_above_hull_meV_per_atom": 0, "magnetic_order": "none"}, "notes_on_the_results": {"notes": ["Every transition is moved up by 1.02 eV, which makes the least direct gap 7.45 eV, as in HSE06. The band gap in HSE06 is 7.41 eV, and without phonons nothing is absorbed between the two.", "The transition across r²SCAN's least direct gap, at Γ, is weak: its Kane energy 2|p|²/m is 0.06 eV, as a mean over polarisations (0.09 across c and 0.00 along c). That is summed over the 2 transitions within about 0.03 eV of the lowest. The first transition at that point whose mean Kane energy is 1 eV or more lies 0.78 eV higher.", "Direct absorption that is under 1 per μm, but can still matter in a thick piece, begins at the least direct gap of 7.45 eV.", "Up to 14 eV, the mean ε₂, smoothed by 0.1 eV, has a peak of 2.8 at 10.7 eV."]}, "run_times": {"this_property": ["HSE06 single point with band energies (19 atoms, 16 k-points, bands at 3 k-points): 26 s on 16 vCPUs (Intel Xeon).", "r²SCAN single point with independent-particle optics (19 atoms, 4×4×4 k-mesh, 138 bands, k·p interpolation between the k-points): 90 s on 4 vCPUs (Intel Xeon).", "r²SCAN single point with independent-particle optics (19 atoms, 4×4×4 k-mesh, 1 k-point for the optics, 50 empty bands): 40 s on 4 vCPUs (Intel Xeon).", "Together these used 16 vCPU-minutes."]}}